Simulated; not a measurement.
{"formula": "Ra2YbSbO6", "space_group": "Fm-3m", "property": "Mössbauer parameters", "of": {"nucleus": "121Sb"}, "method": {"name": "r²SCAN", "program": "dft", "known_error": "In our tests its isomer shifts missed 16 measured ones by 0.5 mm/s on average, and its quadrupole couplings missed 83 measured ones of various elements, three of them Sb's, by 10% in the median."}, "notes": ["The parameters are for atoms at rest. Velocities are for the γ ray of 37.13 keV. The coupling is eQVzz, for the ground level's tabulated quadrupole moment Q of −543 mb (Stone, IAEA, INDC(NDS)-0833, 2021).", "The hyperfine field rests on the calculated magnetic order, leaves out its orbital and dipolar parts, and isn't given as a value. At Sb in Pd₂MnSb it was 15% too large (Phys. Rev. C 13, OSTI 7362589).", "The isomer shift is against InSb, from the density at the nucleus by a straight line that is fitted to the measured shifts of 16 sites. In our tests that line put InSb itself at +0.47 mm/s, and not at zero. How well it ranks similar crystals hasn't been tested.", "Spin–orbit coupling is left out, which can move the gradients at and beside Yb and Sb. In our tests it moved some heavy elements' by next to nothing, and Bi's in Bi₂Se₃ by over half.", "The gradients are those of the magnetic state, whose order, uneven filling of the orbitals or slight distortion can give a site a gradient or an asymmetry that the structure's symmetry forbids.", "The remaining notes are on the crystal's structure and ground state.", "Nearly all the compounds of Ra from which the hull is built are copies of like elements' compounds, so a missing competing phase is likelier than usual.", "r²SCAN binds trivalent Yb too weakly, by about 0.6 eV for each Yb atom beyond its usual error, and divalent YbCl₂ by 0.4, in our tests against measurement. It also puts Yb's filled 4f levels too high, which narrows the gap of a compound of divalent Yb or closes it.", "Beside the open 4f shell of trivalent Ce, Eu or Yb, the gap in r²SCAN usually opens at the 4f levels, and was 4 to 8 times too narrow in our tests on five oxides.", "r²SCAN can choose the wrong magnetic order, or give one to a crystal that really has none."], "caution": "The crystal's structure or ground state is in some doubt; see the notes after the results.", "values": {"sites": {"Sb": {"isomer_shift_mm_per_s": 8.1, "quadrupole_coupling_mm_per_s": 0.04, "Vzz_1e21_V_per_m2": -0.084, "asymmetry": 0.1, "Vzz_axis": "at 44° to its shortest bond (to O)", "contact_hyperfine_field_T": null}}}, "structure": {"cell": {"a": 8.472}, "sites": [["Ra", "8c", 0.25, 0.25, 0.25], ["Yb", "4a", 0, 0, 0], ["Sb", "4b", 0.5, 0.5, 0.5], ["O", "24e", 0.2628, 0, 0]], "relaxed_in": "r²SCAN", "starting_structure": "a guess, made by putting other elements into another crystal's structure, with its cell estimated from like compounds, by learned potentials and a fit to DFT's volumes"}, "ground_state": {"method": "r²SCAN", "program": "dft", "energy_above_hull_meV_per_atom": 0, "magnetic_order": "antiferromagnetic", "kind_of_order_is_decided_in_this_method": false}, "notes_on_the_results": {"notes": ["At Sb the calculation gives a contact hyperfine field of zero.", "By Löwdin's projections, Sb's valence shell holds 0.94 s and 1.78 p electrons, of which the p orbital along the axis of Vzz holds 0.59 electrons, and the two across it 0.59 each on average. These counts move charge from anions to cations, so they compare only between sites with like neighbours, and to about 0.03 electron. In our tests an imbalance of under 0.2 electron followed the gradient poorly. In a few test crystals an s electron was worth about −19 mm/s of shift, and a p electron +1.", "The structure's symmetry would allow no gradient at Sb, but the magnetic order, or a distortion too slight to be shown, breaks that symmetry.", "The remaining notes are on the crystal's structure and ground state.", "The magnetic order is undecided, since the lowest states are too close to rank with confidence."]}, "run_times": {"this_property": ["r²SCAN single point with electric field gradients (20 atoms, 147 k-points, spin-polarised): 80 s on 16 vCPUs (Intel Xeon).", "r²SCAN single point (20 atoms, 147 k-points, spin-polarised): 2.1 min on 16 vCPUs (Intel Xeon).", "Together these used 56 vCPU-minutes."]}}